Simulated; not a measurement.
{"formula": "LiMgIrH6", "space_group": "P-43m", "property": "orbital make-up of the electronic states", "method": {"name": "r²SCAN, with Löwdin's projections of the states", "program": "our DFT code", "known_error": "In our tests on 61 crystals, our DFT code and VASP agreed within 0.05 eV on a centre and 1 point on a share nine times in ten, but another choice of orbitals often changes a share by 10 to 60% of itself, and typically moves a centre by 0.1 eV, or by 0.3 for an early metal's d and 0.7 for a metal's p."}, "notes": ["Our DFT code projects the states on free atoms' orbitals, made orthogonal by Löwdin's method, and our own script averages over energy, so counts and shares are approximate.", "A shell's centre is the mean energy of the middle 80% of its filled states, over all its element's atoms, and its marks are the means around their 10% and 90% points. Its count includes its share of the bonds, so a formally empty shell has one too.", "Energies are from the valence-band top, and states are counted down to −12 eV. A shell may have gaps between its marks, so its centre is a mean and needn't be a level. Weight in a distant band can pull a mark far out, and the centre too.", "The shares of the highest filled and the lowest empty state are means over any states that are degenerate with them. Those within 0.3 eV can differ, since a flatter band nearby can outweigh that state.", "The rest of the states lies in shells that aren't named, such as most elements' outer s, or in no orbital, as between the atoms. Most metals' empty p shells aren't projected on, so their neighbours' counts and shares take in part of that weight.", "These states are calculated without spin–orbit coupling, which would split Ir 5d.", "The remaining notes are on the crystal's structure and ground state.", "The gap in r²SCAN is typically 20 to 30% too narrow, by our tests."], "structure": {"cell": {"a": 6.641}, "sites": [["Li", "1a", 0, 0, 0], ["Li", "3d", 0.5, 0, 0], ["Mg", "1b", 0.5, 0.5, 0.5], ["Mg", "3c", 0, 0.5, 0.5], ["Ir", "4e", 0.2578, 0.2578, 0.2578], ["H", "12i", 0.2495, 0.2495, 0.506], ["H", "12i", 0.2516, 0.2516, 0.0095]], "relaxed_in": "r²SCAN", "starting_structure": "a calculated one from the Materials Project"}, "values": {"filled_shells": {"Ir 5d": {"electrons_per_atom": 8.2, "centre_eV": -1.65, "lower_mark_eV": -4.5, "upper_mark_eV": -0.3}, "H 1s": {"electrons_per_atom": 1.3, "centre_eV": -2.7, "lower_mark_eV": -6.0, "upper_mark_eV": -0.3}}, "shares_within_0.3_eV_of_the_valence_band_top_percent": {"H 1s": 57, "Ir 5d": 38, "the rest": 5}, "shares_within_0.3_eV_of_the_conduction_band_bottom_percent": {"H 1s": 46, "Ir 5d": 39, "the rest": 15}, "shares_of_the_highest_filled_state_percent": {"H 1s": 91, "Ir 5d": 3, "the rest": 6}, "shares_of_the_lowest_empty_state_percent": {"H 1s": 46, "Ir 5d": 42, "the rest": 12}}, "ground_state": {"method": "r²SCAN", "program": "our DFT code", "energy_above_hull_meV_per_atom": 0, "magnetic_order": "none"}, "run_times": {"this_property": ["Our DFT code, r²SCAN single point with density of states (36 atoms, 4×4×4 k-mesh, 9×9×9 k-mesh for the density of states): 16 s on 16 vCPUs (AMD EPYC)."]}}